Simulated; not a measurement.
{"formula": "CsNaMoO4·2H2O", "space_group": "P2_12_12_1", "property": "relaxed structure and formation energy", "method": {"name": "r²SCAN", "program": "dft", "known_error": "On oxides and halides in our tests, it missed measured formation enthalpies by 0.07 eV per atom and volumes by 1% on average. Its competing phases and elements may have used any of our builds. Put on one zero, their energies agreed within 0.13 meV per atom in nine of ten, but about one magnetic run in fifty ended in another state."}, "notes": ["The hull is built from a list of measured and predicted phases of these elements, in the same method. Most of those were relaxed by a learned potential and then loosely by DFT, which in a few left the potential's cell as it was.", "In our tests the cohesive energies of 22 transition metals missed by 0.4 eV per atom on average, and a compound carries its elements' errors in proportion.", "The formation energy leaves out zero-point energy, which matters with so much hydrogen.", "A label such as O1 counts that element's sites, in the structure's order.", "The formation energy is relative to bcc Cs, bcc Na, bcc Mo, O₂ molecules and H₂ molecules.", "Our list of phases has no other structure of this formula, so none was compared.", "In a wide-gap oxide of Ti, V, Nb, Ta, Mo or W, the gap in r²SCAN is typically 0 to 15% below the measured edge of absorption, by our tests."], "structure": {"cell": {"a": 6.356, "b": 8.594, "c": 13.627}, "sites": [["Cs", "4a", 0.0659, 0.1442, 0.1406], ["Na", "4a", 0.1318, 0.2405, 0.4934], ["Mo", "4a", 0.0604, 0.089, 0.8608], ["O", "4a", 0.0395, 0.2675, 0.9246], ["O", "4a", 0.1001, 0.9396, 0.9478], ["O", "4a", 0.1209, 0.578, 0.9121], ["O", "4a", 0.1303, 0.707, 0.1288], ["O", "4a", 0.1766, 0.5569, 0.7056], ["O", "4a", 0.2262, 0.9004, 0.2782], ["H", "4a", 0.1332, 0.5848, 0.8407], ["H", "4a", 0.0909, 0.4671, 0.9228], ["H", "4a", 0.1709, 0.7801, 0.181], ["H", "4a", 0.1825, 0.6065, 0.1527]], "relaxed_in": "r²SCAN", "before_relaxation": {"source": "a measured one from the Crystallography Open Database", "space_group": "P2_12_12_1", "cell": {"a": 6.379, "b": 8.631, "c": 13.67}, "sites": [["Cs", "4a", 0.0699, 0.1476, 0.1399], ["Na", "4a", 0.1331, 0.2406, 0.492], ["Mo", "4a", 0.0634, 0.0879, 0.8613], ["O", "4a", 0.0458, 0.2655, 0.9241], ["O", "4a", 0.0998, 0.9398, 0.9486], ["O", "4a", 0.1184, 0.5776, 0.9126], ["O", "4a", 0.1298, 0.709, 0.1292], ["O", "4a", 0.1727, 0.5587, 0.704], ["O", "4a", 0.225, 0.904, 0.2792], ["H", "4a", 0.121, 0.58, 0.847], ["H", "4a", 0.127, 0.479, 0.933], ["H", "4a", 0.147, 0.783, 0.174], ["H", "4a", 0.164, 0.616, 0.156]]}}, "values": {"formation_energy_eV_per_atom": -1.709, "energy_above_hull_meV_per_atom": 0, "cohesive_energy_eV_per_atom": 4.31, "band_gap_eV": 5.11, "gap_is_direct": false, "least_direct_gap_eV": 5.14, "density_g_per_cm3": 3.14, "volume_Å3_per_atom": 14.31, "magnetic_order": "none", "dimensions_of_bonding": 3, "is_polar": false, "nearest_neighbours_Å": {"O–H": 0.98, "Mo–O": 1.77, "Na–O": 2.37, "Cs–O": 2.99}, "neighbours": {"Cs": "11 O at 2.99 to 3.78 Å [1 more O at 4.07 Å]", "Na": "6 O at 2.37 to 2.49 Å [NaO₆ octahedron, angles 80 to 104°]", "Mo": "4 O (3 at 1.77 and 1 at 1.78 Å) [MoO₄ tetrahedron]", "O1": "1 H at 1.75 Å (bonded to another atom), 1 Mo at 1.77 Å and 3 Cs (1 at 3.13, 1 at 3.23 and 1 at 3.54 Å)", "O2": "1 Mo at 1.77 Å, 2 Na at 2.38 and 2.40 Å and 1 Cs at 3.17 Å", "O3 and O4": "2 H at 0.98 Å (103 to 104° apart), 2 Na at 2.37 to 2.49 Å (Na–O–Na 80 to 83°) and 1 Cs at 3.42 to 3.49 Å", "O5": "1 Mo at 1.78 Å and 2 Cs at 3.17 and 3.67 Å", "O6": "1 H at 1.72 Å (bonded to another atom), 1 Mo at 1.77 Å and 2 Cs at 2.99 and 3.09 Å", "H1 and H4": "1 O at 0.98 Å, facing 1 O at 1.82 to 1.88 Å (O–H···O 169°)", "H2 and H3": "1 O at 0.98 Å, facing 1 O at 1.72 to 1.75 Å (O–H···O 172 to 175°)"}, "shortest_distances_of_other_pairs_Å": {"Na–Na": 3.19, "Na–Mo": 3.8, "Cs–Mo": 3.84}, "lowest_mixture_of_other_formulas": [{"formula": "Na2MoO4·2H2O", "space_group": "Pbca", "share_of_atoms": 0.5, "formation_energy_eV_per_atom": -1.69}, {"formula": "Cs2MoO4", "space_group": "Pnma", "share_of_atoms": 0.269, "formation_energy_eV_per_atom": -2.291, "structure_is_from": "the Materials Project"}, {"formula": "H2O", "space_group": "Cmc2_1", "share_of_atoms": 0.231, "formation_energy_eV_per_atom": -1.045, "structure_is_from": "the Materials Project"}], "energy_above_that_mixture_meV_per_atom": -6}, "measured": ["Measured at 295 K: a = 6.379 Å, b = 8.631 Å and c = 13.670 Å (Makitova et al., Russian Journal of Coordination Chemistry, 2003; COD 1567893). The relaxed volume is 1.1% smaller. In the measured cell, the relaxed fractional coordinates put every atom but H within 0.05 Å of its measured place, and every H within 0.29 Å. A measured place of H is often rough, above all where it was found with X-rays, which hardly see H and put it too near the atom that it is bonded to.", "Measured: volume 14.47 Å³/atom (295 K, diffraction)."], "notes_on_the_results": {"notes": ["DFT reaches this structure both by itself and after a learned potential has taken the relaxation's first steps. No distortion of lower symmetry was looked for, except any that an order of spins or orbitals brings, so the crystal may be unstable against one.", "Through its 6 O, Na shares faces with 2 Na, and corners with 2 Mo. Through its 4 O, Mo shares corners with 2 Na. That count leaves out Cs.", "The relaxed crystal is itself among the listed phases, and the Materials Project or the COD lists a sample in its space group.", "No moments survive from a start with parallel spins.", "The band gap is indirect, from a point near k = (0.33, 0, 0) to Γ. The least direct gap lies at a point near k = (0.43, 0, 0). Here k is in the reciprocal axes of the conventional cell."]}, "run_times": {"relaxation_and_ground_state": ["The learned potential PET-MAD, first guess at the structure, which DFT may not use (52 atoms): 20 s on 4 vCPUs (AMD EPYC).", "r²SCAN single point, 3 runs (52 atoms): from 17 s (12 k-points, spin-polarised) to 31 s (18 k-points, spin-polarised) on 16 vCPUs (AMD EPYC), summing to 69 s.", "r²SCAN relaxation, 2 runs (52 atoms, 6 steps): 25 s (12 k-points) and 27 s (18 k-points) on 16 vCPUs (AMD EPYC).", "r²SCAN single point with band energies, 2 runs (52 atoms, 18 k-points): 42 s (bands at 43 k-points) and 56 s (bands at 81 k-points) on 16 vCPUs (AMD EPYC).", "Together these used 60 vCPU-minutes."]}}